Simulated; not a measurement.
{"material": "amorphous SiO₂/largely crystalline HfO₂ with an oxide layer of Ac, at 3.6×10¹⁴ cations/cm²", "family": "thinner and thicker dipole layers between amorphous silica and largely crystalline hafnia", "design": {"dopant": "Ac", "codopant": null, "share": 50, "cations": 4}, "added_cations_1e14_per_cm2": {"Ac": 3.63}, "method": "Learned potentials made this structure. NEP89 quenched the two films, and PET-MAD relaxed them, and then, with every mass set to 25 u, melted the middle of the stack at 5000 K, held it at 3200 K for 4.5 ps, cooled it to 1400 K in 9 ps and then to 100 K, and relaxed it. r²SCAN at 500 eV (PAW, Γ point, dipole correction) then relaxed it for up to 12 steps, towards 0.12 eV/Å. Atoms tagged 0 stayed where the potentials put them, and those tagged 2 moved as one body. The undoped stacks' and crystalline oxides' values were calculated beforehand in the DFT code, with the same PAW files. A threshold shift is the vacuum step of a blank, which is the same stack with a layer of HfO₂, less this stack's. The blank's layer has as many cations as this one. What HSE06 adds to the blank is taken from a blank with eight. No cell was tested for whether bonds still join the silica to the hafnia.", "check_against_measurements": "At this dose the method failed its check. With La, Al and Y, mean shifts from the blank were 0.165 V off, where predicting no shift gives 0.166, though the three came out in the measured order. From the stack with no layer, which wasn't the check's zero, they were 0.05 V off. The measured values were interpolated or scaled from other doses, and the other elements and quantities are unchecked at this one. No measured shift was compared for Ac.", "limits": "There is no silicon channel, gate metal or fixed charge, and the layer was put at the interface by hand. The potentials have no explicit long-range electrostatics. PET-MAD's energies favour large dipoles more than r²SCAN's do, so it probably exaggerates differences between layers. The slab's free faces can set its gap. The melt's height is fixed by an assumed volume for each oxide, which the added thickness mostly repeats.", "note": "This is one small glass. Its step scatters from glass to glass by 0.6 to 1.2 V, depending on the layer, so only the mean of many is a prediction. A state's shares are as the DFT code divides it among the atoms, and another division would give other shares.", "zero_of_the_shifts": "The blank only adds HfO₂ to HfO₂, which should shift nothing, yet its vacuum step lies 0.21 ± 0.05 V from that of the stack with no layer, for an unknown cause. So the zero of these shifts is unsure by about that much, and those from the blank were mostly more negative than the measured ones.", "threshold_shift_of_all_cells_V": {"mean": -0.321, "standard_error": 0.074, "cells": 128, "mean_from_the_stack_with_no_layer": -0.108}, "r2SCAN": {"vacuum_step_hafnia_less_silica_eV": -0.935, "slab_gap_eV": 4.237, "highest_filled_state_shares": {"O": 0.95, "Si": 0.01, "Hf": 0.01, "Ac": 0.03}, "lowest_empty_state_shares": {"O": 0.46, "Si": 0.05, "Hf": 0.47, "Ac": 0.02}, "threshold_shift_V": -0.797, "largest_force_left_eV_per_angstrom": 0.317, "dopants": {"Ac": {"effective_coordination_number": 5.6, "oxygen_bond_angstrom": 2.532, "share_of_its_oxygens_on_Si": 0.45, "share_of_its_oxygens_on_Hf": 0.65}}, "Si_O_Si_bridges": 43, "oxygens_on_one_Si": 10, "O_O_bonds": 0}, "structure_from_the_learned_potentials": {"cell_angstrom": [10.5, 10.5, 28.0], "elements": "O O O O Si O O Si Si Si O O Si O O O O Si Si O O O O O Si Si O Si O O O O O Si Si Si O Si Si Si Si O O O O O O Si O O O O O O O O O O Si Si Si O O Si O O Si O O O Si O O O O O Hf O O Hf O O O O Hf O O O O O O O Hf O Hf O Hf O O Hf O O Hf Hf Hf Hf O Hf Hf O O Hf O O Hf O O O O O O Hf Hf O Hf O O O O O Hf Hf Hf O O Hf O Hf O O Hf O O O Ac O O O Ac Ac O O Ac O", "tags": "1011010000011000100100010110010101111111100011011001010111101110100100012111122221221221111122111222111211122112121221212111211212122222122112221111111111", "positions_angstrom": [[1.411, 6.14, 10.817], [8.428, 9.501, 7.4], [1.232, 2.458, 9.606], [1.523, 5.98, 13.464], [6.46, 1.243, 5.924], [8.135, 6.885, 11.337], [7.334, 5.438, 5.641], [0.918, 10.482, 6.438], [5.293, 10.36, 8.168], [8.407, 6.592, 6.099], [3.147, 2.494, 6.007], [9.1, 4.8, 12.402], [7.702, 8.481, 11.259], [2.041, 4.934, 5.977], [6.105, 4.55, 7.89], [6.341, 0.931, 7.516], [5.065, 10.155, 9.763], [0.314, 2.493, 8.251], [7.405, 8.448, 8.096], [1.799, 9.639, 10.262], [0.814, 1.424, 7.16], [8.409, 8.034, 5.269], [5.873, 8.886, 7.707], [4.82, 5.433, 9.859], [0.693, 5.272, 6.845], [4.832, 9.195, 11.063], [6.812, 2.876, 12.452], [3.574, 0.929, 6.052], [9.287, 2.164, 8.644], [5.335, 2.894, 9.938], [3.861, 0.274, 7.528], [3.778, 9.978, 12.01], [2.281, 0.068, 5.54], [0.543, 9.406, 9.254], [1.941, 5.264, 12.11], [4.351, 2.608, 15.941], [4.32, 7.674, 10.868], [0.459, 6.4, 9.534], [9.082, 1.343, 10.03], [8.546, 5.323, 10.976], [2.143, 10.039, 11.831], [7.872, 6.982, 7.591], [10.147, 10.115, 5.489], [5.003, 0.852, 5.254], [6.254, 9.027, 11.872], [10.453, 7.939, 9.606], [0.218, 3.897, 7.51], [6.73, 2.883, 10.816], [1.725, 1.126, 11.931], [9.927, 5.966, 6.074], [1.153, 6.205, 8.072], [3.535, 5.296, 12.055], [7.592, 0.254, 5.263], [1.518, 9.098, 12.967], [3.555, 4.084, 8.018], [7.52, 1.484, 10.397], [5.915, 6.013, 12.33], [7.503, 4.245, 10.367], [0.998, 2.365, 11.219], [6.264, 4.364, 6.259], [4.712, 6.129, 11.305], [9.884, 10.463, 9.757], [9.673, 5.45, 9.797], [4.898, 4.13, 8.931], [9.835, 2.109, 11.36], [6.743, 2.852, 5.809], [3.355, 4.049, 6.392], [1.388, 3.725, 11.966], [0.94, 9.397, 7.642], [4.732, 4.597, 5.703], [8.635, 9.6, 5.791], [7.564, 8.703, 9.672], [4.483, 9.576, 20.931], [5.921, 4.448, 18.989], [3.028, 6.097, 17.003], [8.804, 6.032, 17.12], [8.578, 2.916, 13.421], [7.252, 0.83, 22.69], [1.954, 9.574, 20.725], [0.712, 2.576, 22.313], [7.252, 7.832, 22.702], [8.254, 9.799, 16.901], [7.252, 4.325, 22.697], [4.809, 4.33, 22.739], [4.522, 4.792, 17.519], [4.808, 7.824, 22.742], [4.488, 2.578, 20.926], [0.646, 4.48, 18.201], [8.439, 4.236, 18.975], [8.038, 7.863, 18.974], [8.3, 7.848, 14.959], [8.397, 0.784, 19.103], [5.957, 2.577, 22.319], [9.73, 9.576, 20.934], [7.339, 5.96, 18.593], [2.946, 7.872, 19.145], [9.406, 4.03, 17.003], [4.81, 0.829, 22.742], [7.203, 6.085, 20.742], [5.956, 9.576, 22.323], [0.213, 2.453, 16.848], [0.472, 7.638, 18.351], [9.634, 0.853, 17.459], [0.707, 6.077, 22.315], [1.718, 2.631, 18.409], [1.671, 9.5, 18.557], [0.615, 0.929, 18.852], [3.369, 7.826, 21.21], [5.952, 6.077, 22.323], [5.208, 7.939, 14.62], [2.904, 2.499, 16.718], [8.616, 7.828, 21.224], [5.858, 0.797, 18.906], [7.202, 9.578, 20.738], [9.569, 7.992, 16.729], [4.486, 6.078, 20.923], [10.064, 4.33, 22.744], [8.703, 9.214, 12.247], [2.005, 7.83, 22.689], [5.973, 6.13, 17.109], [9.732, 6.08, 20.93], [1.814, 6.182, 18.628], [6.835, 2.596, 18.708], [3.12, 4.314, 19.015], [3.372, 4.328, 21.207], [3.11, 0.806, 18.998], [0.46, 7.538, 15.469], [1.959, 2.579, 20.725], [5.645, 9.35, 17.279], [2.005, 4.323, 22.682], [7.099, 9.676, 18.601], [3.374, 0.827, 21.208], [8.62, 4.329, 21.222], [10.065, 0.828, 22.742], [9.735, 2.58, 20.93], [0.71, 9.574, 22.314], [2.91, 9.599, 16.959], [8.622, 0.828, 21.219], [2.005, 0.824, 22.678], [8.124, 2.437, 17.165], [4.4, 0.376, 17.465], [1.956, 6.083, 20.729], [10.063, 7.825, 22.746], [7.207, 2.582, 20.736], [6.523, 6.025, 14.567], [8.699, 4.075, 15.036], [0.232, 9.731, 17.034], [4.639, 4.117, 15.441], [10.147, 7.465, 13.229], [2.916, 7.849, 15.153], [8.452, 1.199, 14.258], [4.762, 1.126, 15.448], [6.924, 9.865, 14.568], [5.221, 2.69, 17.372]]}, "structure_after_r2SCAN": {"cell_angstrom": [10.5, 10.5, 28.0], "elements": "O O O O Si O O Si Si Si O O Si O O O O Si Si O O O O O Si Si O Si O O O O O Si Si Si O Si Si Si Si O O O O O O Si O O O O O O O O O O Si Si Si O O Si O O Si O O O Si O O O O O Hf O O Hf O O O O Hf O O O O O O O Hf O Hf O Hf O O Hf O O Hf Hf Hf Hf O Hf Hf O O Hf O O Hf O O O O O O Hf Hf O Hf O O O O O Hf Hf Hf O O Hf O Hf O O Hf O O O Ac O O O Ac Ac O O Ac O", "tags": "1011010000011000100100010110010101111111100011011001010111101110100100012111122221221221111122111222111211122112121221212111211212122222122112221111111111", "positions_angstrom": [[1.252, 6.123, 10.821], [8.428, 9.501, 7.4], [1.211, 2.504, 9.617], [1.436, 6.057, 13.443], [6.46, 1.243, 5.924], [8.078, 6.88, 11.258], [7.334, 5.438, 5.641], [0.918, 10.482, 6.438], [5.293, 10.36, 8.168], [8.407, 6.592, 6.099], [3.147, 2.494, 6.007], [9.14, 4.789, 12.245], [7.644, 8.483, 11.202], [2.041, 4.934, 5.977], [6.105, 4.55, 7.89], [6.341, 0.931, 7.516], [5.027, 10.183, 9.75], [0.314, 2.493, 8.251], [7.405, 8.448, 8.096], [1.804, 9.673, 10.209], [0.814, 1.424, 7.16], [8.409, 8.034, 5.269], [5.873, 8.886, 7.707], [4.758, 5.474, 9.765], [0.693, 5.272, 6.845], [4.739, 9.185, 11.002], [6.794, 2.776, 12.397], [3.574, 0.929, 6.052], [9.287, 2.164, 8.644], [5.301, 2.891, 9.932], [3.861, 0.274, 7.528], [3.732, 10.006, 11.973], [2.281, 0.068, 5.54], [0.531, 9.411, 9.239], [1.84, 5.292, 12.115], [3.681, 2.896, 15.416], [4.158, 7.701, 10.774], [0.389, 6.411, 9.495], [9.065, 1.328, 10.014], [8.507, 5.324, 10.869], [2.093, 10.075, 11.781], [7.872, 6.982, 7.591], [10.147, 10.115, 5.489], [5.003, 0.852, 5.254], [6.169, 8.982, 11.78], [10.421, 7.956, 9.577], [0.218, 3.897, 7.51], [6.716, 2.842, 10.765], [1.695, 1.154, 11.91], [9.927, 5.966, 6.074], [1.153, 6.205, 8.072], [3.424, 5.311, 11.94], [7.592, 0.254, 5.263], [1.411, 9.124, 12.869], [3.555, 4.084, 8.018], [7.488, 1.444, 10.323], [5.843, 6.043, 12.136], [7.464, 4.214, 10.319], [0.948, 2.394, 11.225], [6.264, 4.364, 6.259], [4.586, 6.16, 11.197], [9.884, 10.47, 9.721], [9.568, 5.487, 9.638], [4.898, 4.13, 8.931], [9.791, 2.099, 11.348], [6.743, 2.852, 5.809], [3.355, 4.049, 6.392], [1.326, 3.73, 12.019], [0.94, 9.397, 7.642], [4.732, 4.597, 5.703], [8.635, 9.6, 5.791], [7.537, 8.739, 9.638], [3.682, 9.884, 20.471], [5.148, 4.676, 18.548], [2.29, 6.3, 16.64], [7.932, 6.314, 16.71], [8.535, 3.024, 13.375], [6.451, 1.138, 22.231], [1.153, 9.882, 20.265], [-0.089, 2.884, 21.853], [6.451, 8.14, 22.243], [7.527, 10.043, 16.478], [6.45, 4.633, 22.237], [4.008, 4.638, 22.28], [3.734, 4.98, 17.098], [4.007, 8.132, 22.282], [3.686, 2.886, 20.466], [-0.112, 4.813, 17.943], [7.659, 4.569, 18.598], [7.227, 8.166, 18.537], [7.851, 8.082, 14.607], [7.632, 1.1, 18.575], [5.156, 2.885, 21.86], [8.929, 9.884, 20.474], [6.497, 6.262, 18.181], [2.207, 8.183, 18.682], [8.755, 4.392, 16.753], [4.009, 1.137, 22.282], [6.402, 6.393, 20.282], [5.154, 9.884, 21.863], [-0.422, 2.863, 16.427], [-0.327, 8.021, 18.123], [8.903, 1.179, 16.725], [-0.094, 6.385, 21.856], [0.988, 2.906, 17.984], [0.876, 9.846, 18.093], [-0.156, 1.218, 18.28], [2.568, 8.134, 20.751], [5.15, 6.385, 21.863], [4.877, 8.114, 14.256], [2.284, 2.846, 16.32], [7.815, 8.136, 20.764], [5.071, 1.096, 18.486], [6.4, 9.886, 20.278], [8.906, 8.248, 16.39], [3.685, 6.386, 20.463], [9.263, 4.638, 22.284], [8.67, 9.297, 12.069], [1.204, 8.138, 22.229], [5.101, 6.435, 16.745], [8.931, 6.388, 20.47], [1.034, 6.536, 18.187], [6.123, 2.854, 18.247], [2.372, 4.577, 18.604], [2.571, 4.636, 20.748], [2.34, 1.176, 18.565], [-0.053, 7.526, 15.444], [1.158, 2.887, 20.265], [4.93, 9.764, 16.718], [1.204, 4.631, 22.222], [6.35, 10.009, 18.135], [2.573, 1.135, 20.748], [7.819, 4.637, 20.763], [9.264, 1.136, 22.282], [8.933, 2.888, 20.47], [-0.091, 9.882, 21.855], [2.18, 9.958, 16.57], [7.821, 1.136, 20.76], [1.204, 1.132, 22.219], [7.442, 2.834, 16.744], [3.637, 0.756, 17.014], [1.155, 6.391, 20.269], [9.262, 8.133, 22.287], [6.406, 2.89, 20.276], [6.209, 6.137, 14.425], [8.264, 4.406, 14.725], [-0.487, 9.997, 16.505], [3.955, 4.41, 14.959], [9.945, 7.477, 13.123], [2.607, 8.079, 14.937], [8.514, 1.467, 14.556], [3.988, 1.401, 14.919], [6.277, 10.006, 14.298], [4.63, 2.925, 16.808]]}, "run_times": ["melt and quench of 2 cells with the learned potential PET-MAD, 64 runs (154 atoms): 1,925 to 4,629 s each on 4 vCPUs (AMD EPYC, Intel Xeon).", "r²SCAN relaxation, 128 runs (154 atoms): 229 to 1,231 s each on 16 vCPUs (AMD EPYC, Intel Xeon).", "HSE06 single point, 4 runs (154 atoms): 626 to 1,275 s each on 16 vCPUs (AMD EPYC)."]}